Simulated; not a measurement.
{"formula": "Bi2O3", "space_group": "Pccn", "property": "electric field gradients and quadrupole couplings", "method": {"name": "r²SCAN", "program": "dft", "known_error": "In our tests on 74 crystals, 83 quadrupole couplings of various elements lay typically 10% from the measured ones, and within 25% four times in five, though small ones can be far off."}, "notes": ["The gradients are for atoms at rest. Vzz is the tensor's principal value of largest size. A coupling is the size of eQVzz/h, for the isotope's tabulated quadrupole moment Q (Stone, IAEA, INDC(NDS)-0833, 2021, and for Bi arXiv:2503.19488). A site's number counts its element's sites in the structure's order. The gradients are calculated with harder PAW data than usual, which can change the gradients at elements other than Bi by about a tenth.", "Spin–orbit coupling is left out, which can move the gradients at and beside Bi. In our tests it moved some heavy elements' by next to nothing, and Bi's in Bi₂Se₃ by over half."], "caution": "Some of these results are doubtful; see the notes after them.", "structure": {"cell": {"a": 5.118, "b": 12.688, "c": 5.601}, "sites": [["Bi", "8e", 0.0418, 0.1261, 0.1823], ["O", "4c", 0.25, 0.25, 0.4902], ["O", "8e", 0.1255, 0.0575, 0.8342]], "relaxed_in": "r²SCAN", "starting_structure": "a measured one from the Crystallography Open Database"}, "values": {"sites": {"Bi": {"Vzz_1e21_V_per_m2": -57.2, "asymmetry": 0.48, "Vzz_axis": "at 41° to its shortest bond (to O)", "isotope": "209Bi", "quadrupole_coupling_size_MHz": 584, "highest_NQR_line_MHz": 95.5}, "O1": {"Vzz_1e21_V_per_m2": 4.39, "asymmetry": 0.05, "isotope": "17O", "quadrupole_coupling_size_MHz": 2.72, "highest_NQR_line_MHz": 0.814}, "O2": {"Vzz_1e21_V_per_m2": -7.38, "asymmetry": 0.89, "isotope": "17O", "quadrupole_coupling_size_MHz": 4.57, "highest_NQR_line_MHz": 1.23}}}, "ground_state": {"method": "r²SCAN", "program": "dft", "energy_above_hull_meV_per_atom": 0, "magnetic_order": "none"}, "notes_on_the_results": {"notes": ["By Löwdin's projections, Bi's p orbital along the axis of Vzz holds 0.75 electrons, and the two across it 0.53 each on average. These counts move charge from anions to cations, so they compare only between sites with like neighbours, and to about 0.03 electron. They can explain a change of tens of percent in a gradient, but no smaller one.", "Where the asymmetry is near 1, Vzz's sign and axis say little.", "The remaining notes are on the crystal's structure and ground state.", "Without spin–orbit coupling, a wide gap in r²SCAN of an oxide of Bi is typically within about 10% of the measured edge of absorption."]}, "run_times": {"this_property": ["r²SCAN single point with electric field gradients (20 atoms, 100 k-points, 800 eV cutoff): 43 s on 4 vCPUs (AMD EPYC).", "r²SCAN single point (20 atoms, 100 k-points): 24 s on 4 vCPUs (AMD EPYC).", "Together these used 4.5 vCPU-minutes."]}}